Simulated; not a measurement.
{"formula": "Rb2IrBr2Cl4", "space_group": "I4/mmm", "property": "Bader charges", "method": {"name": "r²SCAN+rVV10, with Bader's analysis of the density", "program": "our DFT code", "known_error": "In our tests on over 100 crystals, our DFT code's and VASP's mean charges of an element differed by 0.01 e in the median, and by about 0.3 e at most, in perchlorates, where our DFT code's match a calculation with all the electrons."}, "notes": ["A Bader charge is not an oxidation state: in a salt it's usually smaller, and in an alloy it also counts how the atoms share the space.", "Our own script averages the atoms' charges, and gives any maximum of the density on a bond between two like atoms of a non-metal or metalloid to those atoms.", "Electrons between the atoms, as in an electride, count as an atom's unless the density has a maximum there.", "The values leave out spin–orbit coupling.", "The remaining notes are on the crystal's structure and ground state.", "Without a U, r²SCAN+rVV10 can turn an insulating oxide or halide with moments into a metal.", "The magnetic orders were compared without spin–orbit coupling, which is strong on Ir, and can change which is lowest.", "r²SCAN+rVV10 can give a metal moments that are too large, or that the real one lacks, and can choose the wrong order."], "caution": "The crystal's structure or ground state is in some doubt; see the notes after the results.", "structure": {"cell": {"a": 7.179, "c": 9.563}, "sites": [["Rb", "4d", 0, 0.5, 0.25], ["Ir", "2a", 0, 0, 0], ["Br", "4e", 0, 0, 0.2571], ["Cl", "8h", 0.2304, 0.2304, 0]], "relaxed_in": "r²SCAN+rVV10", "starting_structure": "a calculated one, made by putting other elements into a structure from the Materials Project or the Crystallography Open Database and relaxing it with the learned potential PET-OMat"}, "values": {"mean_charges_e": {"Rb": 0.87, "Ir": 1.09, "Br": -0.37, "Cl": -0.52}, "mean_basin_volumes_Å3": {"Rb": 26.5, "Ir": 14.6, "Br": 32.5, "Cl": 28.5}}, "ground_state": {"method": "r²SCAN+rVV10", "program": "our DFT code", "energy_above_hull_meV_per_atom": 3, "magnetic_order": "ferromagnetic"}, "notes_on_the_results": {"notes": ["The remaining notes are on the crystal's structure and ground state.", "The crystal's relaxation began in space group Fmmm with 9 atoms in the primitive cell, and ended within 0.03 Å of the higher symmetry of space group I4/mmm.", "Spin–orbit coupling takes the ground state's density of states at the Fermi level from 0.57 to 0.31 per eV per atom. So large a change may come from a sharp peak, and is then unreliable.", "Spin–orbit coupling takes the ground state's largest spin moment from 0.51 to 0.31 μB."]}, "run_times": {"this_property": ["Our DFT code, r²SCAN+rVV10 single point with Bader charges (9 atoms, 384 k-points, spin-polarised): 50 s on 16 vCPUs (AMD EPYC)."]}}